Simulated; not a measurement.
{"formula": "K3Er2SbTe6", "space_group": "C2/m", "property": "refractive index and optical absorption", "method": {"name": "r²SCAN+rVV10 by independent particles, moved to HSE06's gap, without excitons, local fields, phonons or spin–orbit coupling", "program": "our DFT code", "known_error": "We have no test with 4f electrons held in the core, and in our tests on 54 other crystals with direct gaps over 1.2 eV, it missed the refractive index measured below the gap by 3% on average."}, "notes": ["If p, d or f levels of Sb and Te form a band edge, spin–orbit coupling mixes them, which can shrink the spread between polarisations. The 4f electrons of Er are held in the core, so every transition from or to them is missing, and the real crystal can absorb light below these onsets.", "The onsets share the error of HSE06's gap. In our tests on six semiconductors with 4f electrons in the core, HSE06's gap was narrower than the measured one, mostly an edge of absorption, by 0.35 eV on average and by up to 0.6.", "Coordinates of k are in the reciprocal axes of the conventional cell.", "The remaining notes are on the crystal's structure and ground state.", "Er is calculated as trivalent, with its 4f electrons held in the core, so their moment and levels are left out. Its PAW file is pslibrary's, regenerated with an added f projector that was set by agreement with VASP.", "The gap in r²SCAN+rVV10 is usually too narrow, but the 4f levels that are left out, above all Pr's and Tb's, can really lie inside a wide gap, and make the real one narrower still.", "With spin–orbit coupling a gap in r²SCAN+rVV10 is usually too narrow, so it needn't be nearer the real one than the gap without.", "The ground state's values with spin–orbit coupling are our DFT code's without it, plus the changes that VASP finds in r²SCAN, since our DFT code can't add it with our PAW files that hold 4f electrons in the core."], "caution": "Some of these results are doubtful; see the notes after them.", "structure": {"cell": {"a": 7.702, "b": 13.338, "c": 8.479, "beta": 107.63}, "sites": [["K", "2a", 0, 0, 0], ["K", "4g", 0, 0.3344, 0], ["Er", "4h", 0, 0.1668, 0.5], ["Sb", "2d", 0, 0.5, 0.5], ["Te", "4i", 0.2349, 0, 0.7082], ["Te", "8j", 0.2368, 0.3328, 0.7086]], "relaxed_in": "r²SCAN+rVV10", "starting_structure": "a calculated one from the Alexandria database"}, "values": {"refractive_index_at_long_wavelengths": 2.78, "electronic_permittivity": 7.74, "refractive_index_at_589_nm": 3.28, "refractive_index_at_589_nm_by_polarisation": {"perpendicular to the ab plane": 2.89, "along b": 3.45, "along a": 3.45}, "birefringence_at_long_wavelengths": 0.279, "birefringence_at_589_nm": 0.56, "abbe_number": null, "onset_of_direct_absorption_at_1_per_μm_eV": 2.61, "onset_above_band_gap_eV": 0.11, "onset_of_direct_absorption_at_10_per_μm_eV": 2.62, "direct_absorption_at_589_nm_per_μm": 0, "efficiency_of_an_ideal_solar_cell_0.5_μm_thick_by_direct_absorption_percent": 10.0}, "ground_state": {"method": "r²SCAN+rVV10", "program": "our DFT code", "energy_above_hull_meV_per_atom": 2, "magnetic_order_without_4f_moments": "none"}, "notes_on_the_results": {"notes": ["Every transition is moved up by 0.34 eV, which makes the least direct gap 2.61 eV, as in HSE06. The band gap in HSE06 is 2.50 eV, and without phonons nothing is absorbed between the two.", "The transition across r²SCAN+rVV10's least direct gap, at a point near k = (0.02, 0.48, 0), is allowed: its Kane energy 2|p|²/m is 2.24 eV, as a mean over polarisations.", "Some polarisation reaches 1 per μm at 2.61 eV, and at 2.80 eV all of them do, a spread of 0.20 eV. The first polarisation lies along b and the last perpendicular to the ab plane, 90° apart.", "Up to 10 eV, the mean ε₂, smoothed by 0.1 eV, has peaks of 11 at 3.0 eV, 17 at 3.6 eV, 6.9 at 5.6 eV and 7.0 at 6.8 eV.", "The mean index rises by 0.9295 from 656 to 486 nm, for an Abbe number of 2.5, which doesn't count, since the crystal absorbs at or near those wavelengths.", "Sunlight (AM1.5G) offers 6.2 mA/cm² above the band gap of 2.50 eV, of which a film 500 nm thick on a mirror, with no reflection at its front, absorbs 5.0 by direct transitions. With only the radiative loss of a perfect absorber with that gap, a film's efficiency would be 10.0%.", "Spin–orbit coupling, which is left out, narrows the least direct gap by an estimated 0.22 eV, and may move the onsets by as much.", "The remaining notes are on the crystal's structure and ground state.", "The ground state's band edges weren't searched for again with spin–orbit coupling, so its gap with that may be too wide."]}, "run_times": {"this_property": ["Our DFT code, HSE06 single point with band energies (12 atoms, 3×3×3 k-mesh, bands at 9 k-points): 4.5 min on 16 vCPUs (Intel Xeon).", "Our DFT code, r²SCAN+rVV10 single point with independent-particle optics (12 atoms, 45 k-points, 161 bands, k·p interpolation between the k-points): 3.9 min on 4 vCPUs (Intel Xeon).", "Our DFT code, r²SCAN+rVV10 single point with independent-particle optics (12 atoms, 45 k-points, 1 k-point for the optics, 35 empty bands): 90 s on 4 vCPUs (Intel Xeon).", "Together these used 95 vCPU-minutes."]}}